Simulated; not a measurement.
{"formula": "SrY2O4", "space_group": "Cmcm", "property": "point defect", "of": {"defect": "F on O's site", "site": ["O", "4c", 0, 0.4545, 0.25]}, "method": {"name": "r²SCAN supercell at one k-point, searched from several starting structures in PBEsol, relaxed in VASP, given its energies by single points in our DFT code, corrected for its size, and set against HSE06's band edges", "program": "VASP 6.6.1 for the supercells' structures, with our DFT code for their energies, our DFT code for the band edges and the permittivity, and pydefect 0.10.1 for the correction", "known_error": "Twenty donors' levels were 0.15 eV from measured ones on average, but the seven deeper than 0.1 eV were 0.4 off and the worst 1.4; formation energies were 0.5 eV off for Schottky and Frenkel pairs, nearly all in halides, and a like calculation of neutral oxygen vacancies was 0.8 eV off. All those tests but the oxygen vacancies' had VASP's energies for the supercells, and not our DFT code's. The cells weren't relaxed again in our DFT code, which would usually change the energies only slightly."}, "notes": ["Charges from +1 to −1 were calculated, in a supercell of 70 atoms whose images lie 10.1 Å apart. There, at one mean-value k-point, away from Γ, VASP relaxed twelve defect structures with PBEsol, and then, with r²SCAN, the best at each charge that the defect held. A relaxation stops, often at its first step in the second functional, once it is predicted to gain under 4 meV more in the first or 8 meV in the second, and that gain is counted. One that runs out of steps may have up to 50 meV left. The size correction (after Kumagai and Oba) uses a static permittivity of 16.2 to 19.2 by axis. Of three sites it is on the one that is lowest at a charge of +1, by 0.30 and 0.68 eV in PBEsol. Its other charges were started only there, and on another site its levels may differ.", "The remaining notes are on the crystal's structure and ground state.", "The gap in r²SCAN is typically 20 to 30% too narrow, by our tests."], "caution": "Some of these results are doubtful; see the notes after them.", "structure": {"cell": {"a": 3.363, "b": 11.15, "c": 11.096}, "sites": [["Sr", "4c", 0, 0.1128, 0.25], ["Y", "8f", 0, 0.3669, 0.0727], ["O", "4a", 0, 0, 0], ["O", "4c", 0, 0.4545, 0.25], ["O", "8f", 0, 0.2645, 0.6087]], "relaxed_in": "r²SCAN", "starting_structure": "a calculated one from the Alexandria database"}, "values": {"host_band_gap_eV": 4.7, "stable_charges": [1, 0], "further_charges_may_be_stable": true, "transition_levels": [{"charges": "+1/0", "above_valence_band_eV": 4.67, "below_conduction_band_eV": 0.03, "kind": "shallow donor"}], "formation_energy_with_fermi_level_at_valence_band_top_eV": {"+1": -3.79, "0": 0.88}, "formation_energy_with_fermi_level_in_mid_gap_eV": -1.44, "growth_for_these_energies": {"favours_the_defect": "most", "chemical_potentials_from_elements_at_0_K_eV": {"F": -6.36, "O": -5.95}, "in_equilibrium_with": ["the phases into which the crystal would decompose, in its place", "elemental Sr", "solid SrO from the Materials Project", "solid SrF₂ from the Materials Project"]}}, "ground_state": {"method": "r²SCAN", "program": "our DFT code", "energy_above_hull_meV_per_atom": 32, "magnetic_order": "none"}, "notes_on_the_results": {"notes": ["Aligned by the mean electrostatic potential, HSE06's valence-band top lies 0.76 eV below r²SCAN's, and its conduction-band bottom 0.26 eV above r²SCAN's, whose gap is 3.68 eV with the supercell's settings. Unless it is said below, a deep level stays put while those edges move, so its depth changes by that edge's shift.", "The formation energies and levels are from single points in our DFT code with r²SCAN, at the same k-point, on the structures that VASP relaxed: the perfect cell's and the defect's at a charge of +1. The elements' energies are our DFT code's too, as the chemical potentials are. The structures, the spins, the orbitals that decide which states count and the band masses are VASP's. So are r²SCAN's own gap and band edges above.", "The level (+1/0) is shallow: no deeper state of its electron was found by a search that began in PBEsol, and a hydrogen-like model with a calculated band mass of 0.72 free-electron masses binds it by roughly 0.03 eV.", "At a charge of +1, it has 2 Y at 2.35 Å and 2 Sr at 2.52 Å, where O had 2 Y at 2.20 Å and 2 Sr at 2.44 Å.", "These energies put the crystal 22 meV per atom above its competing phases of other formulas, which is within the functional's error, so it is taken as level with them, which narrows the chemical potentials' range or fixes them.", "At a charge of −1 the extra electrons spread widely from each of the search's usual starting structures that settled in PBEsol, whose conduction band lies too low. So four distorted starting structures were relaxed again at a k-point where that band lies 0.72 eV higher. None gave a settled structure with those electrons localised in the gap. A DX centre isn't ruled out.", "F₂ and O₂ are taken as no richer than at 1000 K and 1 bar, and all else is at 0 K. With the Fermi level less than 3.79 eV above the valence-band top its energy is below zero, so it would form until it had pushed the Fermi level back.", "Only the nearest neighbours are listed, so longer bonds may be left out. HSE06 often makes so wide a gap too narrow, by a few tenths of an eV or, in the widest, by over 2 eV, so levels may lie further from one edge or both than is given, and one just inside the true gap may be missed. The edges' error also passes into the formation energies of charged states, and of those with a shallow or localised carrier.", "The remaining notes are on the crystal's structure and ground state.", "The crystal lies 32 meV per atom above another structure of this formula, a measured one (COD 2002282) in space group Pnma."]}, "run_times": {"this_property": ["Our DFT code, r²SCAN single point (14 atoms, 48 k-points): 9 s on 4 vCPUs (AMD EPYC).", "Our DFT code, HSE06 single point with band energies (14 atoms, 24 k-points, bands at 1 k-point): 30 s on 16 vCPUs (AMD EPYC).", "Our DFT code, r²SCAN single point with band energies (14 atoms, 96 k-points, bands at 4 k-points): 13 s on 4 vCPUs (AMD EPYC).", "Our DFT code, r²SCAN DFPT Γ-point phonons, permittivity and Born charges with their ground state (14 atoms, 48 k-points, further k-points of its own for the field's response): 28 s on 16 vCPUs (AMD EPYC).", "pydefect, finite-size charge corrections, 14 runs: 2 to 3 s each on 4 vCPUs, summing to 36 s.", "Our DFT code, r²SCAN single point, 2 runs (70 atoms, 1 k-point): 18 s and 31 s (charged cell) on 4 vCPUs (Intel Xeon).", "Its runs, timed or not, include those on the perfect crystal, and any on an element, but not those behind its hull of competing phases."]}}